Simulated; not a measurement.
{"formula": "RbLi(NH2)2", "space_group": "Pnma", "property": "orbital make-up of the electronic states", "method": {"name": "r²SCAN+rVV10, with Löwdin's projections of the states", "program": "our DFT code", "known_error": "In our tests on 61 crystals, our DFT code and VASP agreed within 0.05 eV on a centre and 1 point on a share nine times in ten, but another choice of orbitals often changes a share by 10 to 60% of itself, and typically moves a centre by 0.1 eV, or by 0.3 for an early metal's d and 0.7 for a metal's p."}, "notes": ["Our DFT code projects the states on free atoms' orbitals, made orthogonal by Löwdin's method, and our own script averages over energy, so counts and shares are approximate.", "A shell's centre is the mean energy of the middle 80% of its filled states, over all its element's atoms, and its marks are the means around their 10% and 90% points. Its count includes its share of the bonds, so a formally empty shell has one too.", "What a shell has below the lowest energy that is counted, as in the 2s bands of N, O and F, is left out, so its count can be short.", "Energies are from the valence-band top, and states are counted down to −12 eV, or −17 for Rb 4p. A shell may have gaps between its marks, so its centre is a mean and needn't be a level. Weight in a distant band can pull a mark far out, and the centre too.", "The shares of the highest filled and the lowest empty state are means over any states that are degenerate with them. Those within 0.3 eV can differ, since a flatter band nearby can outweigh that state.", "These states are calculated without spin–orbit coupling, which would split Rb 4p.", "The remaining notes are on the crystal's structure and ground state.", "The gap in r²SCAN+rVV10 is typically 20 to 30% too narrow, by our tests."], "caution": "Some of these results are doubtful; see the notes after them.", "values": {"filled_shells": {"Rb 4p": {"electrons_per_atom": 6.0, "centre_eV": -10.42, "lower_mark_eV": -10.7, "upper_mark_eV": -10.2}, "N 2p": {"electrons_per_atom": 4.5, "centre_eV": -2.52, "lower_mark_eV": -6.1, "upper_mark_eV": -0.2}, "H 1s": {"electrons_per_atom": 0.4, "centre_eV": -5.6, "lower_mark_eV": -6.4, "upper_mark_eV": -3.0}}, "shares_within_0.3_eV_of_the_valence_band_top_percent": {"N 2p": 95, "the rest": 5}, "shares_within_0.3_eV_of_the_conduction_band_bottom_percent": {"H 1s": 16, "N 2p": 10, "the rest": 73}, "shares_of_the_highest_filled_state_percent": {"N 2p": 97, "the rest": 3}, "shares_of_the_lowest_empty_state_percent": {"H 1s": 15, "N 2p": 8, "the rest": 77}}, "structure": {"cell": {"a": 7.62, "b": 3.788, "c": 11.358}, "sites": [["Rb", "4c", 0.1282, 0.25, 0.2412], ["Li", "4c", 0.3837, 0.25, 0.5004], ["N", "4c", 0.1158, 0.25, 0.9092], ["N", "4c", 0.1564, 0.25, 0.6087], ["H", "4c", 0.1247, 0.25, 0.8193], ["H", "4c", 0.2442, 0.25, 0.9354], ["H", "8d", 0.092, 0.0418, 0.5707]], "relaxed_in": "r²SCAN+rVV10", "starting_structure": "a calculated one from the Materials Project"}, "ground_state": {"method": "r²SCAN+rVV10", "program": "our DFT code", "energy_above_hull_meV_per_atom": 0, "magnetic_order": "none"}, "notes_on_the_results": {"notes": ["The highest energy at which Rb 4p holds most of the states is −10.04 eV, and the next band begins 3.40 eV above that.", "The rest of the states lies in shells that aren't named, such as most elements' outer s, or in no orbital, as between the atoms. At the conduction-band bottom it is so large that the named shells are a poor description. Most metals' empty p shells aren't projected on, so their neighbours' counts and shares take in part of that weight."]}, "run_times": {"this_property": ["Our DFT code, r²SCAN+rVV10 single point with density of states (32 atoms, 84 k-points, 600-point k-mesh for the density of states): 26 s on 16 vCPUs (AMD EPYC)."]}}